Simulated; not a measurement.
{"formula": "Sr11InP9", "space_group": "Iba2", "property": "refractive index and optical absorption", "method": {"name": "r²SCAN+rVV10 by independent particles, moved to HSE06's gap, without excitons, local fields, phonons or spin–orbit coupling", "program": "dft", "known_error": "In our tests on 54 crystals with direct gaps over 1.2 eV, it missed the refractive index measured below the gap by 3% on average, while Abbe numbers were about a quarter too high, and absorption near the edge was often only half the measured."}, "notes": ["Local fields, which are strong in a molecule or a molecular ion, would lower the index most along its bonds, and can halve the birefringence.", "The onsets share the error of HSE06's gap. In our tests on 150 semiconductors to which it gave 1 to 4 eV, HSE06 missed the measured gap by 0.3 eV on average, and was up to about 1 eV too narrow in ionic ones.", "The remaining notes are on the crystal's structure and ground state.", "The gap in r²SCAN+rVV10 is typically 20 to 30% too narrow, by our tests."], "caution": "Some of these results are doubtful; see the notes after them.", "structure": {"cell": {"a": 11.481, "b": 12.326, "c": 16.079}, "sites": [["Sr", "4a", 0, 0, 0], ["Sr", "8c", 0.0797, 0.2784, 0.0244], ["Sr", "8c", 0.0936, 0.2749, 0.3375], ["Sr", "8c", 0.1541, 0.182, 0.6789], ["Sr", "8c", 0.1829, 0.4474, 0.5523], ["Sr", "8c", 0.1863, 0.4461, 0.812], ["In", "4a", 0, 0, 0.283], ["P", "4b", 0, 0.5, 0.4302], ["P", "8c", 0.0281, 0.412, 0.1834], ["P", "8c", 0.1279, 0.1168, 0.1789], ["P", "8c", 0.1403, 0.1344, 0.8653], ["P", "8c", 0.1721, 0.1785, 0.499]], "relaxed_in": "r²SCAN+rVV10", "starting_structure": "a guess, made by putting other elements into another crystal's structure, and relaxing or resizing it with learned potentials"}, "values": {"refractive_index_at_long_wavelengths": 2.86, "electronic_permittivity": 8.16, "refractive_index_at_589_nm": 3.56, "refractive_index_at_589_nm_by_polarisation": {"along a": 3.5, "along b": 3.51, "along c": 3.67}, "birefringence_at_long_wavelengths": 0.047, "birefringence_at_589_nm": 0.168, "abbe_number": null, "onset_of_direct_absorption_at_1_per_μm_eV": 2.13, "onset_above_band_gap_eV": 0.11, "onset_of_direct_absorption_at_10_per_μm_eV": 2.34, "direct_absorption_at_589_nm_per_μm": 0.5, "efficiency_of_an_ideal_solar_cell_0.5_μm_thick_by_direct_absorption_percent": 19.2}, "ground_state": {"method": "r²SCAN+rVV10", "program": "dft", "energy_above_hull_meV_per_atom": 0, "magnetic_order": "none"}, "notes_on_the_results": {"notes": ["Every transition is moved up by 0.32 eV, which makes the least direct gap 2.03 eV, as in HSE06. That is also its band gap, to within 0.02 eV.", "The transition across r²SCAN+rVV10's least direct gap, at Γ, is weak: its Kane energy 2|p|²/m is 0.45 eV, as a mean over polarisations (1.4 along a, 0.00 along b and 0.00 along c). The first transition at that point whose mean Kane energy is 1 eV or more lies 0.20 eV higher.", "Some polarisation reaches 1 per μm at 2.11 eV, and at 2.19 eV all of them do, a spread of 0.09 eV. By axis, it is first reached at 2.13 eV along a, 2.19 eV along b and 2.11 eV along c.", "Up to 9 eV, the mean ε₂, smoothed by 0.1 eV, has a peak of 12 at 3.8 eV.", "Light of 589 nm lies above the direct gap, so the index there is the real part of a complex one, which we haven't tested and which can change fast with the wavelength. The mean index rises by 0.4661 from 656 to 486 nm, for an Abbe number of 5.5, which doesn't count, since the crystal absorbs at or near those wavelengths.", "Sunlight (AM1.5G) offers 14.2 mA/cm² above the band gap of 2.02 eV, of which a film 500 nm thick on a mirror, with no reflection at its front, absorbs 12.2. With only the radiative loss of a perfect absorber with that gap, a film's efficiency would be 19.2%."]}, "run_times": {"this_property": ["HSE06 single point with band energies (42 atoms, 4 k-points, bands at 4 k-points): 43 s on 32 vCPUs (AMD EPYC).", "r²SCAN+rVV10 single point with independent-particle optics (42 atoms, 16 k-points, 480 bands, k·p interpolation between the k-points): 2.4 min on 16 vCPUs (AMD EPYC).", "r²SCAN+rVV10 single point with independent-particle optics (42 atoms, 16 k-points, 1 k-point for the optics, 185 empty bands): 83 s on 16 vCPUs (AMD EPYC).", "Together these used 83 vCPU-minutes."]}}